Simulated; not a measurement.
{"formula": "Zn11In3", "space_group": "Immm", "property": "orbital make-up of the electronic states", "method": {"name": "r²SCAN, with Löwdin's projections of the states", "program": "our DFT code", "known_error": "In our tests on 61 crystals, our DFT code and VASP agreed within 0.05 eV on a centre and 1 point on a share nine times in ten, but another choice of orbitals often changes a share by 10 to 60% of itself, and typically moves a centre by 0.1 eV, or by 0.3 for an early metal's d and 0.7 for a metal's p."}, "notes": ["Our DFT code projects the states on free atoms' orbitals, made orthogonal by Löwdin's method, and our own script averages over energy, so counts and shares are approximate.", "A shell's centre is the mean energy of the middle 80% of its filled states, over all its element's atoms, and its marks are the means around their 10% and 90% points. Its count includes its share of the bonds, so a formally empty shell has one too.", "In our tests against measurement (in arXiv:1505.05245 and arXiv:2007.11150), r²SCAN put the d states of Zn and Cd 1.6 to 3.2 eV too high.", "Energies are from the Fermi level, and states are counted down to −17 eV. A shell may have gaps between its marks, so its centre is a mean and needn't be a level. Weight in a distant band can pull a mark far out, and the centre too.", "Densities of states are of both spins, and are converged to about 5%, except beside narrow peaks and in dips. Those at the Fermi level are averaged over about 0.1 eV, so beside a steep edge they take in its tail.", "These states are calculated without spin–orbit coupling, which would split In 5p."], "caution": "Some of these results are doubtful; see the notes after them.", "structure": {"cell": {"a": 4.099, "b": 9.922, "c": 11.959}, "sites": [["Zn", "2a", 0, 0, 0], ["Zn", "4h", 0, 0.3196, 0.5], ["Zn", "8l", 0, 0.1286, 0.3458], ["Zn", "8l", 0, 0.2171, 0.1351], ["In", "2d", 0.5, 0, 0.5], ["In", "4j", 0.5, 0, 0.2024]], "relaxed_in": "r²SCAN", "starting_structure": "a calculated one from the Alexandria database"}, "values": {"filled_shells": {"Zn 3d": {"electrons_per_atom": 10.0, "centre_eV": -7.74, "lower_mark_eV": -8.3, "upper_mark_eV": -7.2}, "In 5s": {"electrons_per_atom": 1.7, "centre_eV": -5.14, "lower_mark_eV": -8.9, "upper_mark_eV": -1.3}, "In 5p": {"electrons_per_atom": 2.8, "centre_eV": -3.76, "lower_mark_eV": -8.1, "upper_mark_eV": -0.7}}, "states_at_the_fermi_level_per_eV_per_atom": 0.33, "mean_states_per_eV_per_atom_in_ranges_from_the_fermi_level": {"−1.5 to 0 eV": 0.32, "−0.3 to 0 eV": 0.31, "0 to 0.3 eV": 0.32, "0 to 1.5 eV": 0.32}, "shares_at_the_fermi_level_percent": {"In 5p": 28, "In 5s": 6, "Zn 3d": 2, "the rest": 63}, "states_at_the_fermi_level_per_eV_per_atom_of_its_element": {"Zn 3d": 0.008, "In 5s": 0.096, "In 5p": 0.44}}, "ground_state": {"method": "r²SCAN", "program": "our DFT code", "energy_above_hull_meV_per_atom": 96, "magnetic_order": "none"}, "notes_on_the_results": {"notes": ["Within 1.5 eV of the Fermi level the density of states, per eV and atom and averaged over about 0.1 eV, is highest (0.34) at −1.10 eV. Within 1.5 eV of the Fermi level it is lowest (0.29) at the upper end of that range.", "The rest of the states lies in shells that aren't named, such as most elements' outer s, or in no orbital, as between the atoms. At the Fermi level it is so large that the named shells are a poor description. Most metals' empty p shells aren't projected on, so their neighbours' counts and shares take in part of that weight."]}, "run_times": {"this_property": ["Our DFT code, r²SCAN single point with density of states (14 atoms, 9×9×9 k-mesh, 17×17×17 k-mesh for the density of states): 2.8 min on 16 vCPUs (Intel Xeon)."]}}